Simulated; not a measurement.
{"material": "amorphous In₅₅Zn₂₄Sn₂₁ oxide", "nominal_atomic_percent": {"In": 22.13, "O": 59.76, "Sn": 8.45, "Zn": 9.66}, "how_its_cells_were_made": "The learned potential PET-MAD-S 1.6 cooled 6 melts of about 99 atoms (starting temperature 3300 to 4200 K) at 73 to 93 K/ps, with its pressure corrected to DFT's, to 45% of their starting temperature, and then to 300 K in a few ps. VASP, in r²SCAN+rVV10 without spin, then relaxed each glass's atoms and volume at 0 K. Springs kept the hot anions from pairing. So fast a quench leaves more disorder than a real glass has, and the composition may really crystallise or unmix.", "cell": "Number 3 of 6. One cell's values scatter about the glass's.", "atoms_in_the_cell": {"In": 22, "O": 59, "Sn": 8, "Zn": 10}, "structure": {"method": "A learned potential's quench, last relaxed in r²SCAN+rVV10 by our DFT code.", "cubic_cell_side_angstrom": 10.866, "positions_angstrom": {"In": [[8.61, 1.69, 5.59], [10.39, 6.52, 9.75], [4.69, 2.4, 7.78], [9.86, 4.26, 7.09], [4.18, 7.66, 6.71], [5.77, 5.8, 1.59], [0.84, 1.19, 7.93], [5.38, 3.11, 3.83], [10.28, 7.63, 2.26], [2.61, 1.11, 2.58], [1.64, 2.6, 5.2], [5.61, 1.43, 0.51], [2.06, 8.64, 9.11], [4.9, 10.12, 9.01], [7.84, 9.04, 10.85], [2.29, 4.96, 7.66], [10.85, 10.47, 0.43], [2.38, 9.01, 3.47], [10.78, 10.29, 4.95], [6.73, 7.68, 4.17], [3.5, 0.03, 5.95], [0.04, 3.41, 10.37]], "O": [[1.46, 10.67, 9.7], [4.48, 1.23, 9.57], [3.51, 2.17, 0.98], [4.59, 5.75, 5.99], [8.58, 7.56, 9.58], [4.3, 10.71, 1.89], [0.3, 8.5, 4.06], [0.18, 10.41, 6.96], [6.37, 9.18, 2.74], [4.16, 1.42, 4.13], [9.37, 9.28, 1.41], [6.58, 4.37, 0.38], [10.2, 5.43, 5.35], [1.53, 2.54, 9.27], [0.4, 4.99, 8.48], [8.28, 5.4, 8.01], [5.4, 3.23, 5.89], [8.16, 3.67, 5.7], [0.3, 7.91, 8.4], [8.61, 8.73, 6.73], [8.23, 0.71, 7.36], [9.38, 4.87, 10.73], [3.94, 5.7, 0.43], [8.52, 6.82, 3.17], [3.77, 4.24, 3.01], [2.13, 4.62, 5.55], [9.38, 2.9, 8.82], [2.59, 7.36, 5.04], [0.58, 7.53, 0.4], [6.87, 4.43, 3.13], [6.38, 1.72, 2.48], [6.52, 3.46, 8.26], [3.9, 4.15, 8.57], [6.26, 7.57, 0.57], [5.29, 0.38, 7.14], [1.37, 10.38, 2.05], [10.56, 1.69, 0.76], [2.72, 1.77, 6.87], [7.02, 0.25, 4.92], [3.34, 9.43, 7.52], [7.55, 2.13, 10.69], [0.98, 6.19, 2.92], [3.8, 8.88, 10.26], [6.69, 9.17, 8.51], [5.86, 6.39, 8.11], [6.13, 10.27, 0.06], [1.33, 4.57, 0.71], [1.23, 2.66, 3.18], [9.32, 10.34, 9.75], [4.18, 9.61, 4.48], [6.05, 8.45, 6.03], [5.13, 6.62, 3.39], [3.03, 6.81, 8.34], [3.26, 7.93, 1.98], [1.81, 0.28, 4.64], [10.74, 2.43, 6.36], [9.63, 0.82, 4.05], [9.45, 3.75, 2.79], [7.36, 6.13, 5.56]], "Sn": [[6.99, 10.14, 6.7], [4.84, 8.88, 1.14], [7.81, 4.03, 9.68], [3.52, 5.72, 4.31], [7.58, 7.38, 7.85], [8.57, 5.05, 4.19], [6.33, 4.81, 6.73], [5.59, 10.86, 3.51]], "Zn": [[7.77, 3.26, 1.68], [4.47, 5.85, 9.45], [10.29, 1.86, 2.62], [9.91, 9.35, 8.13], [3.18, 4.02, 0.97], [2.15, 6.56, 1.08], [0.7, 6.65, 4.88], [2.64, 1.33, 10.27], [8.55, 1.15, 9.27], [0.49, 4.39, 2.46]]}}, "density": {"method": "The volume that VASP's r²SCAN+rVV10 gave after the learned potential's quench.", "known_error": "It was 4% from the measured density (root mean square) in 45 oxide glasses and dense films.", "g_per_cm3": 6.57}, "thermal_conductivity": {"method": "Calculated by the harmonic theory of Allen and Feldman, in r²SCAN+rVV10 without spin, by our plane-wave PAW DFT code. That relaxed the cell's atoms again at its volume, to 0.003 eV/Å, and found its force constants by perturbation theory, at 500 eV and Γ. They were interpolated to 4×4×4 wavevectors, with the long-ranged forces of the Born charges. A mode's diffusivity sums its couplings to the others by the heat flux, and we gave that sum's delta function a Gaussian's standard deviation of 1 meV, which is four spacings of the lower half of the modes. The modes have Bose–Einstein statistics, and the structure is frozen at every temperature. Anharmonicity, the long free paths of sound waves, any electrons' heat and a film's interfaces are left out.", "known_error": "It usually reads low, and it failed its check on films. For about 55 bulk oxide glasses at room temperature, it gave a median 0.8 of the measured value, and 0.65 to 1.1 for eight in ten. About a quarter of those were measured as diffusivities, which we multiplied by our own heat capacities. For 19 oxide and nitride films the median was 0.8 too, but that range was 0.5 to 1.6, and it predicted the changes between one laboratory's films no better than assuming none. In–Zn and In–Ga–Zn oxides read 0.45 to 0.75, and no oxide of Hf or Zr could be checked. Other temperatures are nearly unchecked, and the cold values can be much lower still, as Si₃N₄'s was at 100 K.", "at_300_k_w_per_m_k": 0.782, "along_x_y_and_z_at_300_k_w_per_m_k": [0.745, 0.792, 0.81], "by_temperature_w_per_m_k": {"100 K": 0.451, "150 K": 0.584, "200 K": 0.675, "250 K": 0.739, "300 K": 0.782, "400 K": 0.835, "500 K": 0.864, "600 K": 0.88}}, "dielectric_response": {"method": "Perturbation theory in r²SCAN+rVV10 by our DFT code, on a shifted 2×2×2 mesh, with the ions' part from the harmonic modes at Γ. One soft mode can dominate that part in a cell.", "known_error": "These weren't themselves checked against measurements. In 356 oxide cells both constants were a median 2% above those of a method in VASP, whose static constant erred by about 25% against measured oxides. That one was 1.6 to 1.8 times too high for five of nine films with much La or Zr, and only 0.4 to 0.6 of the four highest measured constants, those of Nb₂O₅, SrTa₂O₆, LaLuO₃ and a bismuth borate.", "electronic_dielectric_constant": 4.44, "static_dielectric_constant": 16.9, "mean_born_charges_e": {"In": 3.24, "O": -2.12, "Sn": 4.0, "Zn": 2.16}}, "run_times": ["r²SCAN+rVV10 relaxation, perturbation theory with a field and Allen–Feldman sums in our DFT code (99 atoms): 644 s on 16 vCPUs (AMD EPYC)."]}